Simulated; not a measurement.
{"formula": "AcNiH4", "space_group": "P2_1/m", "property": "band gap", "method": {"name": "HSE06, without phonons or spin–orbit coupling", "program": "dft", "known_error": "In our tests on 44 magnetic insulators of 3d metals, HSE06 missed the measured gap, mostly an edge of absorption, by 0.7 eV on average, and was usually too wide."}, "notes": ["Whether the gap is direct is judged in the zone of the magnetic cell, which is twice as large as the crystal's primitive cell and folds its bands.", "HSE06 can open a false gap in a magnetic chalcogenide, pnictide or intermetallic compound of V, Cr, Fe, Co or Ni that is really a metal, or make a real gap far too wide: in one of our tests three times the measured one.", "HSE06 with spin–orbit coupling isn't set up here for magnets.", "Spin–orbit coupling, which is left out, may change this gap."], "caution": "The crystal's structure or ground state is in some doubt; see the notes after the results.", "values": {"band_gap_eV": 1.45, "gap_type": "indirect", "least_direct_gap_eV": 1.48, "band_gap_with_spin_orbit_eV": null, "sizes_of_the_largest_moments_within_atomic_spheres_μB": {"Ni": 0.68}}, "structure": {"cell": {"a": 4.368, "b": 4.856, "c": 6.464, "beta": 108.19}, "sites": [["Ac", "2e", 0.3608, 0.25, 0.7352], ["Ni", "2e", 0.1443, 0.25, 0.183], ["H", "2a", 0, 0, 0], ["H", "2e", 0.5033, 0.25, 0.157], ["H", "4f", 0.1793, 0.0122, 0.364]], "relaxed_in": "r²SCAN", "starting_structure": "a calculated one from the Open Quantum Materials Database"}, "ground_state": {"method": "r²SCAN", "program": "dft", "energy_above_hull_meV_per_atom": 0, "band_gap_eV": 0.0, "band_gap_with_spin_orbit_eV": 0.0, "magnetic_order": "antiferromagnetic"}, "notes_on_the_results": {"notes": ["The structure was relaxed as a metal's, since r²SCAN leaves it no gap.", "The remaining notes are on the crystal's structure and ground state.", "DFT often gives a metal weak moments that the real one lacks, so this one's may not be real."]}, "run_times": {"this_property": ["HSE06 single point with band energies, 3 runs (24 atoms, 50 k-points, spin-polarised): from 67 s (bands at 12 k-points) to 2.1 min (bands at 7 k-points) on 32 vCPUs (Intel Xeon), summing to 4.8 min."]}}